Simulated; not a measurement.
{"formula": "Ca3Mn3N5", "space_group": "P-1", "property": "Bader charges", "method": {"name": "r²SCAN, with Bader's analysis of the density", "program": "our DFT code", "known_error": "In our tests on over 100 crystals, our DFT code's and VASP's mean charges of an element differed by 0.01 e in the median, and by about 0.3 e at most, in perchlorates, where our DFT code's match a calculation with all the electrons."}, "notes": ["Sites are numbered by element in the order of the structure's list, and are given only where an element's atoms differ by 0.05 e or more.", "A Bader charge is not an oxidation state: in a salt it's usually smaller, and in an alloy it also counts how the atoms share the space.", "Our own script averages the atoms' charges, and gives any maximum of the density on a bond between two like atoms of a non-metal or metalloid to those atoms.", "The remaining notes are on the crystal's structure and ground state.", "r²SCAN can choose the wrong magnetic order, or give one to a crystal that really has none."], "caution": "The crystal's structure or ground state is in some doubt; see the notes after the results.", "values": {"mean_charges_e": {"Ca": 1.45, "Mn": 1.25, "N": -1.62}, "charges_of_unlike_sites_e": {"Mn1": 1.24, "Mn2": 1.15, "Mn3": 1.35, "N1": -1.66, "N2": -1.56, "N3": -1.61, "N4": -1.73, "N5": -1.56}, "mean_basin_volumes_Å3": {"Ca": 12.7, "Mn": 10.1, "N": 15.7}}, "structure": {"cell": {"a": 5.728, "b": 6.801, "c": 8.321, "alpha": 106.86, "beta": 106.35, "gamma": 93.78}, "sites": [["Ca", "2i", 0.1458, 0.1792, 0.2001], ["Ca", "2i", 0.1652, 0.3735, 0.8798], ["Ca", "2i", 0.3046, 0.906, 0.5934], ["Mn", "2i", 0.2042, 0.452, 0.5691], ["Mn", "2i", 0.3839, 0.6374, 0.2782], ["Mn", "2i", 0.4021, 0.8206, 0.9699], ["N", "2i", 0.1085, 0.5529, 0.3729], ["N", "2i", 0.2789, 0.0279, 0.8917], ["N", "2i", 0.2084, 0.7251, 0.0734], ["N", "2i", 0.337, 0.2018, 0.5029], ["N", "2i", 0.4489, 0.6075, 0.7991]], "relaxed_in": "r²SCAN", "starting_structure": "a calculated one from the Alexandria database"}, "ground_state": {"method": "r²SCAN", "program": "our DFT code", "energy_above_hull_meV_per_atom": 47, "magnetic_order": "antiferromagnetic"}, "notes_on_the_results": {"notes": ["The remaining notes are on the crystal's structure and ground state.", "The crystal's relaxation moved far from the starting structure.", "Calculated moments can open a gap as narrow as this crystal's in one that is really a metal, as r²SCAN's do in TaSe₂, though a real gap may also be wider."]}, "run_times": {"this_property": ["Our DFT code, r²SCAN single point with Bader charges (44 atoms, 96 k-points, spin-polarised): 2.2 min on 16 vCPUs (AMD EPYC)."]}}